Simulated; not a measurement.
{"series": "The size of Ag on a site in metals", "what_changes": "the host", "about": "These values are gathered from the members' own records, and the series may have further members that aren't given here. A pair of members is compared in the methods that have both. The methods disagree on it if two put it in opposite orders, each by more than any stated margin, and it's otherwise too close to tell if one is within that margin. Signs are counted likewise. A percentage is null where the mean size is within the margin. Agreement between methods doesn't show that they're right.", "quantities": [{"quantity": "the relaxation volume, in Å³", "methods_and_checks": ["Plane-wave PAW DFT, from supercells' stresses, with each method on its own lattice. On about 4×4×4 k-points the main method (PBEsol, or RPBE in Fe, Co and Ni) missed 63 measured volumes of solutes and vacancies in elemental metals by just over 25% of their mean size on average, with every clear sign right, which narrowly fails a mark that was set beforehand. It was worst in iron and for both vacancies that were checked, whose contractions came out about twice the measured ones. No compound was checked. The series' departures from straight lines depend on the k-mesh, and are unsure."], "members": [{"member": "bcc Fe", "RPBE": 12.0, "PBEsol": 6.2}, {"member": "bcc Mo", "PBEsol": 1.1, "r²SCAN": 1.2, "RPBE": 1.8}, {"member": "bcc Nb", "PBEsol": -1.1, "r²SCAN": -1.1, "RPBE": -0.4}, {"member": "bcc Ta", "PBEsol": -1.1, "r²SCAN": -1.2, "RPBE": -0.6}, {"member": "bcc W", "PBEsol": 0.9, "r²SCAN": 1.0, "RPBE": 1.4}, {"member": "fcc Al", "PBEsol": 0.2, "r²SCAN": 1.7, "RPBE": 1.6}, {"member": "fcc Au", "PBEsol": -0.5, "r²SCAN": -0.3, "RPBE": 0.0}, {"member": "fcc Co", "RPBE": 7.1, "PBEsol": 6.2}, {"member": "fcc Cu", "PBEsol": 5.8, "r²SCAN": 6.3, "RPBE": 6.6}, {"member": "fcc Ir", "PBEsol": 2.0, "r²SCAN": 2.3, "RPBE": 2.7}, {"member": "fcc Ni", "RPBE": 7.2, "PBEsol": 6.4}, {"member": "fcc Pt", "PBEsol": 1.0, "RPBE": 1.6}, {"member": "fcc Rh", "PBEsol": 2.8, "r²SCAN": 3.1, "RPBE": 3.6}, {"member": "hcp Co", "RPBE": 7.2, "PBEsol": 6.3}, {"member": "hcp Ru", "PBEsol": 2.7, "r²SCAN": 3.0, "RPBE": 3.4}, {"member": "hcp Ti", "PBEsol": -0.6, "r²SCAN": -0.7, "RPBE": -0.1}], "agreement": {"margin": 0.7, "PBEsol against RPBE": {"on_each_member's_sign": {"agree": 11, "disagree": 0, "too_close_to_tell": 5}, "on_each_pair's_order": {"agree": 95, "disagree": 0, "too_close_to_tell": 25}, "mean_difference": -1.05, "mean_absolute_difference_as_percent_of_the_mean_size": 29.3, "mean_absolute_difference_in_changes_between_members_as_percent_of_their_mean_size": 20.9}, "r²SCAN against RPBE": {"on_each_member's_sign": {"agree": 7, "disagree": 0, "too_close_to_tell": 4}, "on_each_pair's_order": {"agree": 43, "disagree": 0, "too_close_to_tell": 12}, "mean_difference": -0.427, "mean_absolute_difference_as_percent_of_the_mean_size": 22.1, "mean_absolute_difference_in_changes_between_members_as_percent_of_their_mean_size": 9.7}}}]}